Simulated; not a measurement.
{"formula": "Rh2S3", "space_group": "Pbcn", "property": "relaxed structure and ground state", "method": {"name": "BLYP", "program": "dft", "in_general": "The crystal is relaxed with density functional theory in a plane-wave PAW code, using BLYP, a GGA functional, with spin. DFT starts from a learned potential's guess (PET-MAD or PET-OMat) where that lies near the starting structure, and from the starting structure too where the guess goes far. A few collinear magnetic orders are tried wherever a moment survives, and the relaxation keeps the starting symmetry unless such an order lowers it. All this is at 0 K, for perfectly ordered crystals, without zero-point energy, spin–orbit coupling, a Hubbard U or long-range dispersion forces."}, "structure": {"cell": {"a": 8.736, "b": 6.158, "c": 6.318}, "sites": [["Rh", "8d", 0.1059, 0.2483, 0.032], ["S", "4c", 0, 0.5478, 0.25], ["S", "8d", 0.1509, 0.1095, 0.3937]], "relaxed_in": "BLYP", "starting_structure": "a measured one from the Crystallography Open Database", "before_relaxation": {"space_group": "Pbcn", "cell": {"a": 8.462, "b": 5.985, "c": 6.138}, "sites": [["Rh", "8d", 0.1065, 0.2483, 0.0338], ["S", "4c", 0, 0.5475, 0.25], ["S", "8d", 0.1518, 0.1094, 0.393]]}}, "values": {"volume_Å3_per_atom": 16.99, "density_g_per_cm3": 5.9, "formation_energy_eV_per_atom": -0.422, "band_gap_eV": 0.11, "least_direct_gap_eV": 0.11, "magnetic_order": "none"}, "measured": ["Measured at an unlisted temperature: a = 8.462 Å, b = 5.985 Å and c = 6.138 Å (Parthé et al., Acta Crystallographica, 1967; COD 9007492). The relaxed volume is 9.3% larger. In the measured cell, the relaxed fractional coordinates put every atom within 0.02 Å of its measured place."], "notes_on_the_results": {"notes": ["Relaxed Rh₂S₃: space group Pbcn, 20 atoms in the primitive cell, 16.99 Å³ per atom, 5.90 g/cm³", "Neighbours: Rh has 6 S at 2.37 to 2.48 Å [RhS₆ octahedron, angles 79 to 108°]. S1 has 4 Rh (2 at 2.37 and 2 at 2.48 Å). S2 has 4 Rh at 2.40 to 2.47 Å. The shortest Rh–Rh distance is 3.32 Å.", "Formation energy: −0.422 eV per atom, from fcc Rh (space group Fm-3m) and orthorhombic S₈ (space group Fddd).", "Magnetism: no moments survive from a start with parallel spins.", "Band gap (BLYP): 0.11 eV, direct, at Γ."]}, "run_times": {"this_calculation": ["BLYP single point, 5 runs (20 atoms): from 3 s (36 k-points, light settings) to 14 s (192 k-points) on 4 vCPUs (AMD EPYC), summing to 49 s.", "BLYP relaxation (20 atoms, 72 k-points, 7 steps): 33 s on 16 vCPUs (Intel Xeon).", "BLYP single point with band energies (20 atoms, 72 k-points, bands at 102 k-points): 10 s on 16 vCPUs (AMD EPYC).", "BLYP single point with band energies (20 atoms, 72 k-points, bands at 4 k-points): 9 s on 4 vCPUs (AMD EPYC).", "Together these used 15 vCPU-minutes."]}}